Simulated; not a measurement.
{"material": "amorphous SiO₂/largely crystalline HfO₂ with an oxide layer of 50% Ce and 50% Mg", "family": "dipole layers between amorphous silica and largely crystalline hafnia", "design": {"dopant": "Ce", "codopant": "Mg", "share": 50}, "added_cations_1e14_per_cm2": {"Ce": 3.63, "Mg": 3.63}, "method": "Learned potentials made this structure. NEP89 quenched the two films, and PET-MAD relaxed them, and then, with every mass set to 25 u, melted the middle of the stack at 5000 K, held it at 3200 K for 4.5 ps, cooled it to 1400 K in 9 ps and then to 100 K, and relaxed it. r²SCAN at 500 eV (PAW, Γ point, dipole correction) then relaxed it for up to 12 steps, towards 0.12 eV/Å. Atoms tagged 0 stayed where the potentials put them, and those tagged 2 moved as one body. The undoped stacks' and crystalline oxides' values were calculated beforehand in the DFT code, with the same PAW files. A threshold shift is the vacuum step of a blank, which is the same stack with a layer of HfO₂, less this stack's.", "check_against_measurements": "This method missed its check: for six elements, differences between mean shifts were 0.32 V off, where 0.25 was allowed and predicting no change gives 0.44. That supports a large change's direction, and not its size. The other quantities are unchecked. No measured shift was compared for Ce.", "limits": "There is no silicon channel, gate metal or fixed charge, and the layer was put at the interface by hand. The potentials have no explicit long-range electrostatics. PET-MAD's energies favour large dipoles more than r²SCAN's do, so it probably exaggerates differences between layers. The slab's free faces can set its gap. The melt's height is fixed by an assumed volume for each oxide, which the added thickness mostly repeats.", "note": "This is one small glass. Its step scatters from glass to glass by 0.6 to 1.2 V, depending on the layer, so only the mean of many is a prediction. A state's shares are as the DFT code divides it among the atoms, and another division would give other shares.", "zero_of_the_shifts": "The blank only adds HfO₂ to HfO₂, which should shift nothing, yet its vacuum step lies 0.26 ± 0.05 V from that of the stack with no layer, for an unknown cause. So the zero of these shifts is unsure by about that much, and those from the blank were mostly more negative than the measured ones.", "threshold_shift_of_all_cells_V": {"mean": -0.422, "standard_error": 0.064, "cells": 125, "mean_from_the_stack_with_no_layer": -0.147}, "r2SCAN": {"vacuum_step_hafnia_less_silica_eV": -0.593, "slab_gap_eV": 1.337, "highest_filled_state_shares": {"O": 0.95, "Si": 0.0, "Hf": 0.05, "Mg": 0.0, "Ce": 0.0}, "lowest_empty_state_shares": {"O": 0.04, "Si": 0.0, "Hf": 0.0, "Mg": 0.0, "Ce": 0.96}, "threshold_shift_V": -0.822, "largest_force_left_eV_per_angstrom": 0.102, "dopants": {"Ce": {"effective_coordination_number": 4.93, "oxygen_bond_angstrom": 2.236, "share_of_its_oxygens_on_Si": 0.26, "share_of_its_oxygens_on_Hf": 0.74}, "Mg": {"effective_coordination_number": 4.04, "oxygen_bond_angstrom": 2.024, "share_of_its_oxygens_on_Si": 0.25, "share_of_its_oxygens_on_Hf": 0.81}}, "Si_O_Si_bridges": 44, "oxygens_on_one_Si": 8, "O_O_bonds": 0}, "structure_from_the_learned_potentials": {"cell_angstrom": [10.5, 10.5, 29.0], "elements": "O O O O O Si Si O Si Si Si O Si Si O O O Si O Si Si O O Si Si Si O O O O O Si O O O O O O O O Si O O O Si O O O O O O O O Si O O O Si Si O Si Si Si O Si O Si O O O O O Hf O O O Hf O Hf O O O O O O O Hf O O O Hf Hf O O O O Hf O O O O O O Hf Hf O Hf O Hf O O Hf O O Hf Hf O O Hf O Hf O Hf O Hf O Hf O O Hf O Hf O O Hf O O O O O O O Hf Hf O O Mg Mg O O Ce O O O Mg Ce O Ce O Mg O Ce O O", "tags": "10101100000011110010110100110001001100111010000101011100101101001011011021122222121211221221222121211111111222211122211221121112221212122121121111111111111111111111", "positions_angstrom": [[0.285, 7.157, 10.972], [6.463, 9.793, 5.349], [8.487, 7.105, 11.931], [7.145, 3.904, 5.73], [6.651, 4.282, 14.632], [9.396, 0.737, 9.149], [5.062, 9.721, 6.187], [4.737, 3.018, 6.273], [2.286, 0.317, 6.267], [1.471, 7.931, 7.536], [6.609, 5.971, 8.622], [3.157, 4.156, 8.003], [1.402, 6.08, 11.571], [8.062, 5.706, 11.197], [1.396, 8.298, 9.104], [8.215, 9.246, 13.622], [5.326, 6.929, 8.248], [5.747, 4.28, 6.465], [2.533, 7.008, 12.252], [3.699, 2.698, 7.463], [0.535, 8.692, 10.395], [5.174, 3.24, 11.09], [3.79, 0.089, 5.631], [6.8, 5.688, 13.819], [8.681, 3.822, 6.298], [6.807, 9.943, 8.616], [9.97, 9.881, 9.96], [3.905, 8.814, 11.043], [4.597, 8.189, 6.078], [6.177, 4.528, 8.016], [0.676, 4.201, 8.642], [4.242, 2.237, 10.257], [8.748, 3.639, 7.918], [8.982, 10.395, 5.41], [1.006, 5.027, 12.762], [6.857, 6.037, 10.183], [1.889, 9.407, 6.978], [8.011, 6.479, 7.902], [9.8, 2.175, 9.835], [7.765, 0.676, 9.116], [2.166, 4.131, 9.319], [4.516, 2.015, 8.682], [5.52, 6.623, 13.663], [9.978, 0.842, 7.626], [9.97, 1.032, 6.01], [5.452, 10.163, 7.726], [8.366, 7.775, 5.587], [2.669, 2.834, 10.247], [2.732, 6.909, 7.284], [1.399, 9.362, 11.655], [0.962, 0.732, 5.403], [2.986, 9.122, 13.677], [4.572, 0.796, 10.998], [2.802, 8.579, 12.18], [9.45, 2.54, 5.651], [2.49, 1.681, 7.14], [9.926, 5.326, 15.868], [7.912, 9.303, 5.928], [5.19, 9.773, 11.106], [6.253, 9.302, 9.979], [9.066, 6.73, 6.642], [8.803, 7.7, 13.457], [4.341, 6.862, 6.938], [4.889, 5.607, 6.033], [7.012, 10.371, 13.359], [9.337, 5.275, 5.96], [9.705, 3.701, 9.226], [5.88, 9.516, 12.533], [0.046, 7.358, 6.972], [2.173, 5.38, 10.326], [9.137, 4.741, 10.389], [7.828, 9.237, 7.562], [9.565, 9.475, 22.111], [7.354, 9.802, 18.721], [9.467, 7.766, 17.855], [0.177, 0.725, 21.831], [6.896, 7.724, 23.202], [5.745, 2.475, 23.641], [4.305, 2.473, 22.121], [2.937, 9.466, 23.584], [9.489, 9.524, 20.053], [0.492, 5.975, 23.647], [1.339, 1.483, 14.015], [5.745, 5.978, 23.641], [3.994, 3.273, 13.851], [6.154, 0.682, 14.501], [6.897, 4.225, 23.207], [2.935, 5.969, 23.595], [1.178, 7.074, 16.547], [0.178, 4.223, 21.834], [9.562, 2.475, 22.114], [10.414, 5.994, 17.814], [2.9, 0.723, 21.636], [5.425, 4.223, 21.825], [2.936, 2.465, 23.6], [9.719, 4.098, 18.06], [9.563, 5.975, 22.11], [5.141, 2.687, 16.357], [0.493, 2.472, 23.651], [10.298, 0.596, 17.861], [4.07, 2.534, 19.946], [7.986, 6.64, 14.401], [3.88, 4.236, 17.911], [2.688, 4.185, 19.565], [2.807, 7.644, 19.461], [4.078, 5.929, 19.995], [8.332, 7.977, 19.466], [5.426, 7.721, 21.816], [4.308, 5.971, 22.121], [2.902, 7.711, 21.635], [8.184, 2.478, 23.579], [5.44, 9.208, 18.331], [6.156, 4.218, 19.417], [1.831, 3.944, 15.447], [1.645, 7.72, 23.22], [1.643, 4.22, 23.227], [8.153, 4.225, 21.622], [9.465, 2.291, 15.614], [3.838, 4.216, 15.689], [8.152, 0.729, 21.622], [6.894, 0.725, 23.204], [9.16, 6.012, 19.852], [8.217, 4.126, 19.452], [8.184, 9.475, 23.572], [0.952, 6.032, 14.832], [1.541, 2.637, 19.266], [8.818, 0.77, 19.118], [2.9, 4.212, 21.643], [0.494, 9.472, 23.648], [4.31, 9.471, 22.113], [4.088, 7.543, 17.918], [1.645, 0.721, 23.222], [9.288, 2.483, 20.078], [0.181, 7.725, 21.826], [5.454, 5.818, 18.281], [5.745, 9.475, 23.634], [8.185, 5.979, 23.574], [1.687, 9.116, 18.752], [8.155, 7.723, 21.619], [4.129, 9.279, 19.932], [6.453, 7.441, 18.976], [5.423, 0.725, 21.819], [0.771, 1.39, 15.963], [5.415, 2.602, 18.359], [1.552, 5.908, 19.102], [7.434, 1.16, 12.452], [1.178, 10.048, 13.756], [1.955, 3.248, 13.527], [7.475, 2.285, 18.262], [7.435, 5.198, 17.634], [8.326, 3.776, 16.253], [4.894, 0.663, 18.161], [0.558, 9.994, 15.558], [10.372, 7.582, 13.85], [0.399, 9.021, 17.21], [2.47, 0.766, 19.065], [2.581, 1.159, 16.945], [4.322, 7.616, 15.216], [5.181, 9.289, 16.304], [4.799, 0.747, 16.021], [5.104, 5.798, 16.272], [5.958, 2.679, 13.031], [3.012, 6.036, 14.801], [7.331, 4.904, 12.42]]}, "structure_after_r2SCAN": {"cell_angstrom": [10.5, 10.5, 29.0], "elements": "O O O O O Si Si O Si Si Si O Si Si O O O Si O Si Si O O Si Si Si O O O O O Si O O O O O O O O Si O O O Si O O O O O O O O Si O O O Si Si O Si Si Si O Si O Si O O O O O Hf O O O Hf O Hf O O O O O O O Hf O O O Hf Hf O O O O Hf O O O O O O Hf Hf O Hf O Hf O O Hf O O Hf Hf O O Hf O Hf O Hf O Hf O Hf O O Hf O Hf O O Hf O O O O O O O Hf Hf O O Mg Mg O O Ce O O O Mg Ce O Ce O Mg O Ce O O", "tags": "10101100000011110010110100110001001100111010000101011100101101001011011021122222121211221221222121211111111222211122211221121112221212122121121111111111111111111111", "positions_angstrom": [[0.248, 7.16, 10.92], [6.463, 9.793, 5.349], [8.441, 7.13, 11.883], [7.145, 3.904, 5.73], [6.543, 4.304, 14.564], [9.386, 0.747, 9.145], [5.062, 9.721, 6.187], [4.737, 3.018, 6.273], [2.286, 0.317, 6.267], [1.471, 7.931, 7.536], [6.609, 5.971, 8.622], [3.157, 4.156, 8.003], [1.356, 6.078, 11.527], [8.057, 5.707, 11.179], [1.406, 8.307, 9.097], [8.162, 9.273, 13.573], [5.326, 6.929, 8.248], [5.747, 4.28, 6.465], [2.455, 7.002, 12.261], [3.699, 2.698, 7.463], [0.516, 8.694, 10.366], [5.134, 3.18, 11.096], [3.79, 0.089, 5.631], [6.705, 5.702, 13.736], [8.681, 3.822, 6.298], [6.807, 9.943, 8.616], [9.957, 9.886, 9.936], [3.904, 8.72, 11.004], [4.597, 8.189, 6.078], [6.177, 4.528, 8.016], [0.676, 4.201, 8.642], [4.2, 2.197, 10.251], [8.748, 3.639, 7.918], [8.982, 10.395, 5.41], [0.92, 5.014, 12.678], [6.841, 6.023, 10.178], [1.889, 9.407, 6.978], [8.011, 6.479, 7.902], [9.797, 2.18, 9.836], [7.755, 0.688, 9.101], [2.165, 4.132, 9.313], [4.516, 2.015, 8.682], [5.39, 6.565, 13.514], [9.978, 0.842, 7.626], [9.97, 1.032, 6.01], [5.452, 10.163, 7.726], [8.366, 7.775, 5.587], [2.636, 2.816, 10.222], [2.732, 6.909, 7.284], [1.4, 9.358, 11.609], [0.962, 0.732, 5.403], [2.985, 9.139, 13.617], [4.465, 0.728, 10.943], [2.787, 8.553, 12.139], [9.45, 2.54, 5.651], [2.49, 1.681, 7.14], [9.795, 5.324, 15.757], [7.912, 9.303, 5.928], [5.147, 9.737, 11.075], [6.252, 9.299, 9.974], [9.066, 6.73, 6.642], [8.716, 7.719, 13.414], [4.341, 6.862, 6.938], [4.889, 5.607, 6.033], [6.966, 10.39, 13.309], [9.337, 5.275, 5.96], [9.705, 3.704, 9.221], [5.823, 9.528, 12.514], [0.046, 7.358, 6.972], [2.177, 5.392, 10.303], [9.139, 4.754, 10.37], [7.828, 9.237, 7.562], [9.387, 9.51, 21.966], [7.204, 9.829, 18.582], [9.309, 7.8, 17.716], [-0.0, 0.76, 21.687], [6.718, 7.759, 23.058], [5.567, 2.51, 23.497], [4.128, 2.508, 21.977], [2.759, 9.501, 23.439], [9.346, 9.566, 19.901], [0.315, 6.01, 23.503], [1.298, 1.487, 13.883], [5.568, 6.013, 23.497], [3.902, 3.266, 13.762], [6.108, 0.706, 14.452], [6.719, 4.26, 23.063], [2.758, 6.004, 23.451], [1.043, 7.078, 16.451], [0.0, 4.258, 21.69], [9.384, 2.51, 21.969], [10.246, 6.021, 17.707], [2.722, 0.758, 21.492], [5.247, 4.258, 21.681], [2.758, 2.5, 23.456], [9.595, 4.117, 17.954], [9.386, 6.01, 21.966], [5.033, 2.692, 16.219], [0.315, 2.507, 23.506], [10.163, 0.645, 17.707], [3.91, 2.568, 19.799], [7.834, 6.706, 14.348], [3.75, 4.254, 17.766], [2.543, 4.217, 19.427], [2.663, 7.663, 19.312], [3.936, 5.958, 19.844], [8.184, 8.021, 19.327], [5.249, 7.756, 21.671], [4.13, 6.006, 21.976], [2.725, 7.746, 21.491], [8.006, 2.513, 23.435], [5.299, 9.227, 18.215], [6.015, 4.224, 19.288], [1.711, 3.92, 15.343], [1.467, 7.755, 23.076], [1.465, 4.255, 23.082], [7.975, 4.26, 21.478], [9.379, 2.315, 15.399], [3.717, 4.229, 15.596], [7.975, 0.764, 21.478], [6.716, 0.76, 23.06], [9.009, 6.048, 19.712], [8.072, 4.157, 19.334], [8.006, 9.51, 23.427], [0.835, 6.017, 14.761], [1.402, 2.677, 19.093], [8.673, 0.797, 18.963], [2.722, 4.247, 21.498], [0.316, 9.507, 23.504], [4.132, 9.506, 21.969], [3.953, 7.56, 17.761], [1.467, 0.756, 23.078], [9.121, 2.497, 19.932], [0.003, 7.76, 21.682], [5.344, 5.84, 18.162], [5.567, 9.51, 23.49], [8.007, 6.014, 23.43], [1.554, 9.143, 18.6], [7.977, 7.758, 21.475], [3.968, 9.305, 19.787], [6.305, 7.47, 18.856], [5.245, 0.76, 21.675], [0.666, 1.423, 15.817], [5.274, 2.619, 18.221], [1.408, 5.937, 18.974], [7.374, 1.174, 12.394], [1.162, 10.069, 13.648], [1.872, 3.258, 13.414], [7.334, 2.304, 18.094], [7.317, 5.232, 17.534], [8.224, 3.754, 16.165], [4.755, 0.679, 18.046], [0.482, 10.019, 15.424], [10.278, 7.562, 13.791], [0.25, 9.05, 17.075], [2.322, 0.787, 18.959], [2.463, 1.187, 16.824], [4.241, 7.602, 15.13], [5.071, 9.303, 16.178], [4.656, 0.752, 15.927], [5.029, 5.8, 16.151], [5.901, 2.68, 13.05], [2.899, 6.025, 14.752], [7.35, 4.894, 12.4]]}, "run_times": ["melt and quench of 2 cells with the learned potential PET-MAD, 64 runs (164 atoms): 2,116 to 5,305 s each on 4 vCPUs (AMD EPYC, Intel Xeon).", "r²SCAN relaxation, 128 runs (164 atoms): 418 to 20,547 s each on 16 vCPUs (AMD EPYC, Intel Xeon).", "HSE06 single point, 4 runs (164 atoms): 503 to 865 s each on 16 vCPUs (AMD EPYC, Intel Xeon)."]}